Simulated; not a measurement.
{"series": "Wet etching by HF, with 1 further water molecule: Si(OH)₃ bound to N", "what_changes": "the group that leaves", "about": "These values are gathered from the members' own records, and the series may have further members that aren't given here. A pair of members is compared in the methods that have both. The methods disagree on it if two put it in opposite orders, each by more than any stated margin, and it's otherwise too close to tell if one is within that margin. Signs are counted likewise. A percentage is null where the mean size is within the margin. Agreement between methods doesn't show that they're right.", "quantities": [{"quantity": "the free-energy barrier at 25 °C, in kJ/mol, as the largest rise from the separate reactants, their complex or an intermediate", "methods_and_checks": ["Each cluster is a free molecule, whose name gives the bond that breaks after a dash, or as atoms 1 and 2 of its SMILES, and one step's rate isn't a film's etch rate. The functionals' values are def2-TZVPD single points by PySCF 2.15.1, in SMD water unless another continuum is named, on B3LYP-D4's structures, which a learned potential proposed, and with B3LYP-D4's vibrations. Any CCSD(T) is Psi4 1.11's DLPNO, with MP2's correction to the basis limit and ωB97M-V's solvation. The separate reactants are the cluster alone, and the etchant with its waters, each at 1 mol/L but for water, which is pure. Every method's barrier is along the path whose top is the lowest found by ωB97M-V, though it may start from a minimum beside that path, and every method's highest free energy is on that same path, which needn't be the lowest by the other methods. These calculations missed their check against measurements. ωB97M-V's barriers are 13 kJ/mol (17%) off on average for molecules in water, and order 49 of 53 clearly different pairs rightly, but its differences are about as far off as the measured ones are large. Against films' etch rates it's 27 kJ/mol (30%) off for Si, Ge and their compounds, and 44 (54%) too low for metals' oxides. It orders only 24 of 35 clear pairs of films rightly, and wrongly makes nitride faster than silica in dilute HF, and Ge slower than Si in H₂O₂."], "members": [{"member": "Si(OH)₃–NH₂", "note": "Associative. Its record lists a doubt.", "ωB97M-V": 31.1, "PBE0-D3(BJ)": 28.1, "r²SCAN-D4": 22.5, "LC-ωPBE-D3(BJ)": 30.5, "CCSD(T)": 39.8, "ωB97M-V in C-PCM": 33.7}, {"member": "Si(OH)₃–NHSiH₃", "note": "Associative.", "ωB97M-V": 61.7, "PBE0-D3(BJ)": 63.7, "r²SCAN-D4": 55.7, "LC-ωPBE-D3(BJ)": 63.3, "CCSD(T)": 70.2, "ωB97M-V in C-PCM": 65.5}], "agreement": {"margin": 4.0, "all methods": {"on_each_member's_sign": {"agree": 2, "disagree": 0}, "on_each_pair's_order": {"agree": 1, "disagree": 0}}, "PBE0-D3(BJ) against ωB97M-V": {"on_each_member's_sign": {"agree": 2, "disagree": 0}, "on_each_pair's_order": {"agree": 1, "disagree": 0}, "mean_difference": -0.5, "mean_absolute_difference_as_percent_of_the_mean_size": 5.4, "mean_absolute_difference_in_changes_between_members_as_percent_of_their_mean_size": 16.3}, "r²SCAN-D4 against ωB97M-V": {"on_each_member's_sign": {"agree": 2, "disagree": 0}, "on_each_pair's_order": {"agree": 1, "disagree": 0}, "mean_difference": -7.3, "mean_absolute_difference_as_percent_of_the_mean_size": 15.7, "mean_absolute_difference_in_changes_between_members_as_percent_of_their_mean_size": 8.5}, "LC-ωPBE-D3(BJ) against ωB97M-V": {"on_each_member's_sign": {"agree": 2, "disagree": 0}, "on_each_pair's_order": {"agree": 1, "disagree": 0}, "mean_difference": 0.5, "mean_absolute_difference_as_percent_of_the_mean_size": 2.4, "mean_absolute_difference_in_changes_between_members_as_percent_of_their_mean_size": 7.2}, "CCSD(T) against ωB97M-V": {"on_each_member's_sign": {"agree": 2, "disagree": 0}, "on_each_pair's_order": {"agree": 1, "disagree": 0}, "mean_difference": 8.6, "mean_absolute_difference_as_percent_of_the_mean_size": 18.5, "mean_absolute_difference_in_changes_between_members_as_percent_of_their_mean_size": 0.7}, "ωB97M-V in C-PCM against ωB97M-V": {"on_each_member's_sign": {"agree": 2, "disagree": 0}, "on_each_pair's_order": {"agree": 1, "disagree": 0}, "mean_difference": 3.2, "mean_absolute_difference_as_percent_of_the_mean_size": 6.9, "mean_absolute_difference_in_changes_between_members_as_percent_of_their_mean_size": 3.9}}}, {"quantity": "the path's highest free energy above the separate reactants at 25 °C, in kJ/mol", "methods_and_checks": ["Each cluster is a free molecule, whose name gives the bond that breaks after a dash, or as atoms 1 and 2 of its SMILES, and one step's rate isn't a film's etch rate. The functionals' values are def2-TZVPD single points by PySCF 2.15.1, in SMD water unless another continuum is named, on B3LYP-D4's structures, which a learned potential proposed, and with B3LYP-D4's vibrations. Any CCSD(T) is Psi4 1.11's DLPNO, with MP2's correction to the basis limit and ωB97M-V's solvation. The separate reactants are the cluster alone, and the etchant with its waters, each at 1 mol/L but for water, which is pure. Every method's barrier is along the path whose top is the lowest found by ωB97M-V, though it may start from a minimum beside that path, and every method's highest free energy is on that same path, which needn't be the lowest by the other methods. These calculations missed their check against measurements. ωB97M-V's barriers are 13 kJ/mol (17%) off on average for molecules in water, and order 49 of 53 clearly different pairs rightly, but its differences are about as far off as the measured ones are large. Against films' etch rates it's 27 kJ/mol (30%) off for Si, Ge and their compounds, and 44 (54%) too low for metals' oxides. It orders only 24 of 35 clear pairs of films rightly, and wrongly makes nitride faster than silica in dilute HF, and Ge slower than Si in H₂O₂."], "members": [{"member": "Si(OH)₃–NH₂", "ωB97M-V": 31.1, "PBE0-D3(BJ)": 28.1, "r²SCAN-D4": 19.2, "LC-ωPBE-D3(BJ)": 30.5, "CCSD(T)": 39.8, "ωB97M-V in C-PCM": 33.7}, {"member": "Si(OH)₃–NHSiH₃", "ωB97M-V": 61.7, "PBE0-D3(BJ)": 63.7, "r²SCAN-D4": 55.7, "LC-ωPBE-D3(BJ)": 63.3, "CCSD(T)": 70.2, "ωB97M-V in C-PCM": 65.5}], "agreement": {"margin": 4.0, "all methods": {"on_each_member's_sign": {"agree": 2, "disagree": 0}, "on_each_pair's_order": {"agree": 1, "disagree": 0}}, "PBE0-D3(BJ) against ωB97M-V": {"on_each_member's_sign": {"agree": 2, "disagree": 0}, "on_each_pair's_order": {"agree": 1, "disagree": 0}, "mean_difference": -0.5, "mean_absolute_difference_as_percent_of_the_mean_size": 5.4, "mean_absolute_difference_in_changes_between_members_as_percent_of_their_mean_size": 16.3}, "r²SCAN-D4 against ωB97M-V": {"on_each_member's_sign": {"agree": 2, "disagree": 0}, "on_each_pair's_order": {"agree": 1, "disagree": 0}, "mean_difference": -8.95, "mean_absolute_difference_as_percent_of_the_mean_size": 19.3, "mean_absolute_difference_in_changes_between_members_as_percent_of_their_mean_size": 19.3}, "LC-ωPBE-D3(BJ) against ωB97M-V": {"on_each_member's_sign": {"agree": 2, "disagree": 0}, "on_each_pair's_order": {"agree": 1, "disagree": 0}, "mean_difference": 0.5, "mean_absolute_difference_as_percent_of_the_mean_size": 2.4, "mean_absolute_difference_in_changes_between_members_as_percent_of_their_mean_size": 7.2}, "CCSD(T) against ωB97M-V": {"on_each_member's_sign": {"agree": 2, "disagree": 0}, "on_each_pair's_order": {"agree": 1, "disagree": 0}, "mean_difference": 8.6, "mean_absolute_difference_as_percent_of_the_mean_size": 18.5, "mean_absolute_difference_in_changes_between_members_as_percent_of_their_mean_size": 0.7}, "ωB97M-V in C-PCM against ωB97M-V": {"on_each_member's_sign": {"agree": 2, "disagree": 0}, "on_each_pair's_order": {"agree": 1, "disagree": 0}, "mean_difference": 3.2, "mean_absolute_difference_as_percent_of_the_mean_size": 6.9, "mean_absolute_difference_in_changes_between_members_as_percent_of_their_mean_size": 3.9}}}, {"quantity": "the free energy of the whole reaction with the neutral reagent, between separate molecules with no explicit water at 25 °C, in kJ/mol", "methods_and_checks": ["Each cluster is a free molecule, whose name gives the bond that breaks after a dash, or as atoms 1 and 2 of its SMILES, and one step's rate isn't a film's etch rate. The functionals' values are def2-TZVPD single points by PySCF 2.15.1, in SMD water unless another continuum is named, on B3LYP-D4's structures, which a learned potential proposed, and with B3LYP-D4's vibrations. Any CCSD(T) is Psi4 1.11's DLPNO, with MP2's correction to the basis limit and ωB97M-V's solvation. The separate reactants are the cluster alone, and the etchant with its waters, each at 1 mol/L but for water, which is pure.", "Against eight measured equilibria, ωB97M-V's net reactions are 28 kJ/mol (109%) too favourable for the four in which HF replaces a borate's OH, and 6 (47%) off on average for the rest.", "Against the NBS tables (Wagman et al., J. Phys. Chem. Ref. Data 11, Suppl. 2, 1982), ωB97M-V in SMD hydrates a lone HF 14 kJ/mol (43%) too weakly, and a water 4 kJ/mol (16%) too strongly, which by itself makes the side with HF too high."], "members": [{"member": "Si(OH)₃–NH₂", "ωB97M-V": -78.5, "PBE0-D3(BJ)": -75.1, "r²SCAN-D4": -83.5, "LC-ωPBE-D3(BJ)": -74.2, "CCSD(T)": -80.0, "ωB97M-V in C-PCM": -81.8}, {"member": "Si(OH)₃–NHSiH₃", "ωB97M-V": -71.6, "PBE0-D3(BJ)": -68.0, "r²SCAN-D4": -76.7, "LC-ωPBE-D3(BJ)": -66.6, "CCSD(T)": -71.5, "ωB97M-V in C-PCM": -73.3}], "agreement": {"margin": 4.0, "all methods": {"on_each_member's_sign": {"agree": 2, "disagree": 0}, "on_each_pair's_order": {"agree": 1, "disagree": 0}}, "PBE0-D3(BJ) against ωB97M-V": {"on_each_member's_sign": {"agree": 2, "disagree": 0}, "on_each_pair's_order": {"agree": 1, "disagree": 0}, "mean_difference": 3.5, "mean_absolute_difference_as_percent_of_the_mean_size": 4.7, "mean_absolute_difference_in_changes_between_members_as_percent_of_their_mean_size": 2.9}, "r²SCAN-D4 against ωB97M-V": {"on_each_member's_sign": {"agree": 2, "disagree": 0}, "on_each_pair's_order": {"agree": 1, "disagree": 0}, "mean_difference": -5.05, "mean_absolute_difference_as_percent_of_the_mean_size": 6.7, "mean_absolute_difference_in_changes_between_members_as_percent_of_their_mean_size": 1.4}, "LC-ωPBE-D3(BJ) against ωB97M-V": {"on_each_member's_sign": {"agree": 2, "disagree": 0}, "on_each_pair's_order": {"agree": 1, "disagree": 0}, "mean_difference": 4.65, "mean_absolute_difference_as_percent_of_the_mean_size": 6.2, "mean_absolute_difference_in_changes_between_members_as_percent_of_their_mean_size": 10.1}, "CCSD(T) against ωB97M-V": {"on_each_member's_sign": {"agree": 2, "disagree": 0}, "on_each_pair's_order": {"agree": 1, "disagree": 0}, "mean_difference": -0.7, "mean_absolute_difference_as_percent_of_the_mean_size": 1.1, "mean_absolute_difference_in_changes_between_members_as_percent_of_their_mean_size": 23.2}, "ωB97M-V in C-PCM against ωB97M-V": {"on_each_member's_sign": {"agree": 2, "disagree": 0}, "on_each_pair's_order": {"agree": 1, "disagree": 0}, "mean_difference": -2.5, "mean_absolute_difference_as_percent_of_the_mean_size": 3.3, "mean_absolute_difference_in_changes_between_members_as_percent_of_their_mean_size": 23.2}}}]}